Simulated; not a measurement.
{"formula": "Y3Pd20P6", "space_group": "Fm-3m", "property": "orbital make-up of the electronic states", "method": {"name": "r²SCAN, with Löwdin's projections of the states", "program": "our DFT code", "known_error": "In our tests on 61 crystals, our DFT code and VASP agreed within 0.05 eV on a centre and 1 point on a share nine times in ten, but another choice of orbitals often changes a share by 10 to 60% of itself, and typically moves a centre by 0.1 eV, or by 0.3 for an early metal's d and 0.7 for a metal's p."}, "notes": ["Our DFT code projects the states on free atoms' orbitals, made orthogonal by Löwdin's method, and our own script averages over energy, so counts and shares are approximate.", "A shell's centre is the mean energy of the middle 80% of its filled states, over all its element's atoms, and its marks are the means around their 10% and 90% points. Its count includes its share of the bonds, so a formally empty shell has one too.", "Energies are from the Fermi level, and states are counted down to −12 eV, or −17 for Y 4d and P 3p. A shell may have gaps between its marks, so its centre is a mean and needn't be a level. Weight in a distant band can pull a mark far out, and the centre too.", "Densities of states are of both spins, and are converged to about 5%, except beside narrow peaks and in dips. Those at the Fermi level are averaged over about 0.1 eV, so beside a steep edge they take in its tail.", "The rest of the states lies in shells that aren't named, such as most elements' outer s, or in no orbital, as between the atoms. Most metals' empty p shells aren't projected on, so their neighbours' counts and shares take in part of that weight.", "The d shell of Y is wide enough to take in part of the neighbours' states, so its weight in the filled states and at the Fermi level can be too high."], "structure": {"cell": {"a": 12.187}, "sites": [["Y", "4a", 0, 0, 0], ["Y", "8c", 0.25, 0.25, 0.25], ["Pd", "32f", 0.3846, 0.3846, 0.3846], ["Pd", "48h", 0, 0.1729, 0.1729], ["P", "24e", 0.2627, 0, 0]], "relaxed_in": "r²SCAN", "starting_structure": "a calculated one from the Materials Cloud three-dimensional crystals database, as copied in the data set Massive Atomic Diversity"}, "values": {"filled_shells": {"Y 4d": {"electrons_per_atom": 1.8, "centre_eV": -3.21, "lower_mark_eV": -6.2, "upper_mark_eV": -0.6}, "Pd 4d": {"electrons_per_atom": 9.2, "centre_eV": -3.5, "lower_mark_eV": -5.6, "upper_mark_eV": -1.7}, "P 3p": {"electrons_per_atom": 3.5, "centre_eV": -5.55, "lower_mark_eV": -7.3, "upper_mark_eV": -1.2}}, "states_at_the_fermi_level_per_eV_per_atom": 0.43, "mean_states_per_eV_per_atom_in_ranges_from_the_fermi_level": {"−1.5 to 0 eV": 0.41, "−0.3 to 0 eV": 0.34, "0 to 0.3 eV": 0.4, "0 to 1.5 eV": 0.37}, "shares_at_the_fermi_level_percent": {"Pd 4d": 44, "P 3p": 19, "Y 4d": 12, "the rest": 24}, "states_at_the_fermi_level_per_eV_per_atom_of_its_element": {"Y 4d": 0.5, "Pd 4d": 0.27, "P 3p": 0.4}}, "ground_state": {"method": "r²SCAN", "program": "our DFT code", "energy_above_hull_meV_per_atom": 0, "magnetic_order": "none"}, "notes_on_the_results": {"notes": ["Within 1.5 eV of the Fermi level the density of states, per eV and atom and averaged over about 0.1 eV, is highest (0.81) at the lower end of that range. Within 1.5 eV of the Fermi level it is lowest (0.21) at the upper end of that range."]}, "run_times": {"this_property": ["Our DFT code, r²SCAN single point with density of states (29 atoms, 5×5×5 k-mesh, 10×10×10 k-mesh for the density of states): 60 s on 16 vCPUs (AMD EPYC)."]}}